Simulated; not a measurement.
{"formula": "K2CuSb", "space_group": "Cmcm", "property": "refractive index and optical absorption", "method": {"name": "r²SCAN+rVV10 by independent particles, moved to HSE06's gap, without excitons, local fields, phonons or spin–orbit coupling", "program": "dft", "known_error": "In our tests on 54 crystals with direct gaps over 1.2 eV, it missed the refractive index measured below the gap by 3% on average, while Abbe numbers were about a quarter too high, and absorption near the edge was often only half the measured."}, "notes": ["If p, d or f levels of Sb form a band edge, spin–orbit coupling mixes them, which can brighten a weak or forbidden transition, though not one that parity forbids, and can shrink the spread between polarisations.", "The onsets share the error of HSE06's gap. In our tests on 80 compounds of Cu or Ag, HSE06 missed the measured gap by 0.35 eV on average, and was usually too narrow.", "The remaining notes are on the crystal's structure and ground state.", "The gap in r²SCAN+rVV10 is typically 20 to 30% too narrow, by our tests."], "caution": "Some of these results are doubtful; see the notes after them.", "structure": {"cell": {"a": 10.451, "b": 7.86, "c": 6.164}, "sites": [["K", "8g", 0.168, 0.3445, 0.25], ["Cu", "4a", 0, 0, 0], ["Sb", "4c", 0, 0.7506, 0.25]], "relaxed_in": "r²SCAN+rVV10", "starting_structure": "a calculated one from the Materials Project"}, "values": {"refractive_index_at_long_wavelengths": 2.54, "electronic_permittivity": 6.44, "refractive_index_at_589_nm": 3.08, "refractive_index_at_589_nm_by_polarisation": {"along a": 2.68, "along b": 3.25, "along c": 3.27}, "birefringence_at_long_wavelengths": 0.372, "birefringence_at_589_nm": 0.59, "abbe_number": null, "onset_of_direct_absorption_at_1_per_μm_eV": 2.22, "onset_above_band_gap_eV": 0.47, "onset_of_direct_absorption_at_10_per_μm_eV": 2.53, "direct_absorption_at_589_nm_per_μm": 0.52, "efficiency_of_an_ideal_solar_cell_0.5_μm_thick_by_direct_absorption_percent": 15.3}, "ground_state": {"method": "r²SCAN+rVV10", "program": "dft", "energy_above_hull_meV_per_atom": 30, "magnetic_order": "none"}, "notes_on_the_results": {"notes": ["Every transition is moved up by 0.52 eV, which makes the least direct gap 1.97 eV, as in HSE06. The band gap in HSE06 is 1.76 eV, and without phonons nothing is absorbed between the two.", "The transition across r²SCAN+rVV10's least direct gap, at Γ, is weak: its Kane energy 2|p|²/m is 0.30 eV, as a mean over polarisations (0.90 along a, 0.00 along b and 0.00 along c). The first transition at that point whose mean Kane energy is 1 eV or more lies 0.43 eV higher.", "Some polarisation reaches 1 per μm at 2.02 eV, and at 2.37 eV all of them do, a spread of 0.35 eV. By axis, it is first reached at 2.02 eV along a, 2.36 eV along b and 2.37 eV along c.", "Up to 9 eV, the mean ε₂, smoothed, has peaks of 11 at 2.9 eV and 13 at 3.5 eV.", "Light of 589 nm lies above the direct gap, so the index there is the real part of a complex one, which we haven't tested and which can change fast with the wavelength. The mean index rises by 0.7454 from 656 to 486 nm, for an Abbe number of 2.8, which doesn't count, since the crystal absorbs at or near those wavelengths.", "Sunlight (AM1.5G) offers 20.9 mA/cm² above the band gap of 1.76 eV, of which a film 500 nm thick on a mirror, with no reflection at its front, absorbs 11.5 by direct transitions. With only the radiative loss of a perfect absorber with that gap, a film's efficiency would be 15.3%."]}, "run_times": {"this_property": ["HSE06 single point with band energies (8 atoms, 64 k-points, bands at 1 k-point): 21 s on 16 vCPUs (AMD EPYC).", "r²SCAN+rVV10 single point with independent-particle optics, 2 runs (8 atoms, 72 k-points): 16 s (1 k-point for the optics, 14 empty bands) and 2.3 min (45 empty bands) on 4 vCPUs (AMD EPYC).", "Together these used 16 vCPU-minutes."]}}